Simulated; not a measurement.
{"material": "amorphous SiO₂/largely crystalline HfO₂ with an oxide layer of 75% Ce and 25% Tc", "family": "dipole layers between amorphous silica and largely crystalline hafnia", "design": {"dopant": "Ce", "codopant": "Tc", "share": 25}, "added_cations_1e14_per_cm2": {"Ce": 5.44, "Tc": 1.81}, "method": "Learned potentials made this structure. NEP89 quenched the two films, and PET-MAD relaxed them, and then, with every mass set to 25 u, melted the middle of the stack at 5000 K, held it at 3200 K for 4.5 ps, cooled it to 1400 K in 9 ps and then to 100 K, and relaxed it. r²SCAN at 500 eV (PAW, Γ point, dipole correction) then relaxed it for up to 12 steps, towards 0.12 eV/Å. Atoms tagged 0 stayed where the potentials put them, and those tagged 2 moved as one body. The undoped stacks' and crystalline oxides' values were calculated beforehand in the DFT code, with the same PAW files. A threshold shift is the vacuum step of a blank, which is the same stack with a layer of HfO₂, less this stack's. In trials with Tc alone, no chain of bonds joined the silica to the hafnia in 8 of 11 cells. The shift of such a cell is that of two separate faces with the oxide between them, and not of a bonded gate stack.", "check_against_measurements": "This method missed its check: for six elements, differences between mean shifts were 0.32 V off, where 0.25 was allowed and predicting no change gives 0.44. That supports a large change's direction, and not its size. The other quantities are unchecked. No measured shift was compared for Ce. No measured shift was compared for Tc.", "limits": "There is no silicon channel, gate metal or fixed charge, and the layer was put at the interface by hand. The potentials have no explicit long-range electrostatics. PET-MAD's energies favour large dipoles more than r²SCAN's do, so it probably exaggerates differences between layers. The slab's free faces can set its gap. The melt's height is fixed by an assumed volume for each oxide, which the added thickness mostly repeats.", "note": "This is one small glass. Its step scatters from glass to glass by 0.6 to 1.2 V, depending on the layer, so only the mean of many is a prediction. A state's shares are as the DFT code divides it among the atoms, and another division would give other shares.", "zero_of_the_shifts": "The blank only adds HfO₂ to HfO₂, which should shift nothing, yet its vacuum step lies 0.26 ± 0.05 V from that of the stack with no layer, for an unknown cause. So the zero of these shifts is unsure by about that much, and those from the blank were mostly more negative than the measured ones.", "threshold_shift_of_all_cells_V": {"mean": -0.52, "standard_error": 0.061, "cells": 114, "mean_from_the_stack_with_no_layer": -0.253}, "r2SCAN": {"vacuum_step_hafnia_less_silica_eV": -2.2, "slab_gap_eV": 1.507, "highest_filled_state_shares": {"O": 0.89, "Si": 0.02, "Hf": 0.0, "Tc": 0.0, "Ce": 0.08}, "lowest_empty_state_shares": {"O": 0.03, "Si": 0.0, "Hf": 0.0, "Tc": 0.0, "Ce": 0.96}, "threshold_shift_V": 0.294, "largest_force_left_eV_per_angstrom": 0.081, "dopants": {"Ce": {"effective_coordination_number": 5.13, "oxygen_bond_angstrom": 2.244, "share_of_its_oxygens_on_Si": 0.46, "share_of_its_oxygens_on_Hf": 0.32}, "Tc": {"effective_coordination_number": 3.94, "oxygen_bond_angstrom": 1.712, "share_of_its_oxygens_on_Si": 0.0, "share_of_its_oxygens_on_Hf": 0.12}}, "Si_O_Si_bridges": 43, "oxygens_on_one_Si": 11, "O_O_bonds": 0}, "structure_from_the_learned_potentials": {"cell_angstrom": [10.5, 10.5, 30.0], "elements": "O O O O O Si O Si O O O O Si O Si O Si O Si O O O O Si O Si Si Si O Si O O O Si O Si Si O Si Si O O Si O O Si O Si O O O O O O O Si Si O O O O Si O O O O O O Si O O Si O Hf O O O O Hf Hf O O Hf O O Hf O O Hf O Hf O O O O O Hf O Hf O O O O O O O Hf O O O Hf Hf Hf O O Hf O Hf Hf O O O Hf Hf Hf O O O O O O Hf Hf Hf O O Hf O O O O O O Hf O Tc O O O O O O O Ce O O Ce Ce O O O Ce O O O Ce Tc O O O Ce", "tags": "000101110101011001100000000101101110000000101101110011000101111110111101122221211211221121212222121122221221211221121212221111222112111211111212111111111111111111111111111", "positions_angstrom": [[1.98, 3.914, 7.793], [7.871, 2.614, 7.91], [5.545, 5.747, 6.415], [5.371, 8.188, 10.361], [4.013, 0.08, 5.834], [1.801, 0.596, 12.274], [3.84, 6.291, 9.398], [2.91, 3.36, 13.054], [9.98, 6.447, 5.033], [8.526, 4.149, 10.117], [4.756, 4.007, 8.182], [5.764, 1.69, 10.531], [0.583, 4.335, 8.522], [7.065, 9.915, 9.562], [3.728, 7.46, 10.578], [0.914, 9.46, 8.772], [7.845, 2.907, 6.296], [1.914, 2.086, 12.939], [2.292, 10.153, 9.355], [8.814, 4.104, 5.774], [8.344, 1.584, 5.46], [6.611, 7.559, 8.092], [1.002, 4.284, 5.379], [5.262, 9.753, 6.451], [1.362, 9.98, 6.258], [8.335, 0.04, 5.982], [10.143, 5.045, 5.873], [9.654, 10.11, 13.476], [5.351, 8.254, 5.827], [5.29, 2.98, 11.396], [4.47, 6.81, 12.002], [2.798, 0.661, 8.086], [0.949, 5.127, 9.831], [7.03, 0.634, 10.654], [7.602, 2.824, 15.907], [9.176, 7.733, 5.671], [5.084, 4.227, 6.613], [10.095, 8.07, 6.968], [2.203, 3.553, 6.205], [0.196, 9.522, 7.323], [6.27, 3.27, 6.045], [4.989, 9.603, 8.038], [3.731, 9.752, 14.368], [9.394, 0.018, 7.238], [8.368, 1.524, 10.272], [4.771, 4.978, 9.455], [2.123, 1.965, 5.9], [1.323, 5.613, 11.285], [6.791, 10.484, 12.139], [6.626, 3.8, 11.88], [6.756, 10.362, 6.322], [8.835, 9.25, 5.054], [2.262, 4.535, 12.075], [2.748, 10.066, 13.103], [10.26, 2.956, 8.695], [2.582, 0.539, 6.487], [6.294, 7.138, 6.544], [3.11, 8.866, 9.91], [7.734, 7.048, 5.863], [5.478, 8.23, 17.166], [7.781, 6.254, 11.766], [7.366, 4.949, 10.931], [10.46, 5.827, 12.102], [3.121, 4.286, 14.343], [2.122, 0.615, 10.671], [10.331, 5.324, 7.476], [6.294, 5.388, 9.795], [4.295, 3.928, 10.576], [8.74, 2.768, 9.276], [4.393, 2.675, 12.708], [3.7, 4.014, 5.796], [6.019, 8.795, 9.009], [7.364, 7.163, 14.158], [1.855, 7.405, 23.439], [5.352, 0.722, 24.967], [0.104, 1.036, 23.141], [5.351, 3.53, 24.905], [5.322, 7.66, 21.302], [8.855, 2.155, 23.434], [8.754, 1.211, 19.478], [7.101, 2.467, 19.266], [1.852, 0.723, 24.962], [3.522, 9.006, 20.868], [8.626, 7.95, 17.145], [5.356, 8.783, 24.913], [5.355, 7.406, 23.444], [5.402, 2.462, 21.249], [1.204, 6.932, 14.317], [3.605, 10.071, 24.539], [9.35, 4.685, 14.718], [0.106, 10.073, 24.537], [6.986, 7.901, 19.302], [3.604, 1.037, 23.147], [8.855, 5.97, 24.964], [5.35, 5.969, 24.967], [7.108, 8.814, 22.962], [3.512, 3.833, 20.786], [0.104, 6.289, 23.145], [1.953, 1.19, 19.473], [3.792, 7.946, 19.143], [1.853, 5.969, 24.96], [3.604, 6.29, 23.144], [1.851, 3.53, 24.9], [7.104, 6.29, 23.152], [5.386, 10.189, 21.085], [3.598, 3.559, 22.95], [0.102, 4.819, 24.529], [5.237, 4.992, 20.938], [0.104, 8.81, 22.959], [9.063, 4.857, 20.493], [0.145, 3.644, 20.854], [3.6, 4.819, 24.531], [5.353, 2.155, 23.438], [8.78, 2.434, 21.282], [10.25, 9.452, 14.856], [7.106, 10.072, 24.543], [3.611, 2.451, 19.307], [1.853, 2.154, 23.431], [5.373, 1.133, 19.605], [1.857, 8.781, 24.908], [8.853, 3.531, 24.903], [0.099, 3.56, 22.946], [7.093, 9.374, 17.359], [5.357, 6.565, 19.596], [0.161, 8.802, 20.895], [4.735, 0.506, 14.545], [7.102, 3.564, 22.952], [7.104, 1.04, 23.153], [8.856, 8.782, 24.916], [10.341, 2.438, 16.016], [1.904, 2.354, 21.321], [7.102, 4.82, 24.536], [7.095, 3.875, 20.723], [3.94, 9.398, 17.545], [8.831, 7.672, 21.278], [8.859, 0.724, 24.964], [7.186, 9.117, 20.901], [1.741, 4.738, 20.456], [9.258, 4.513, 17.501], [7.09, 10.433, 19.281], [1.32, 6.475, 17.742], [3.613, 8.813, 22.957], [3.834, 5.23, 18.851], [8.855, 7.409, 23.445], [10.404, 8.112, 19.065], [2.666, 5.465, 17.501], [0.296, 0.079, 12.438], [1.646, 10.205, 20.791], [3.555, 6.178, 16.23], [2.089, 3.955, 17.071], [2.191, 6.993, 11.321], [9.081, 0.151, 17.738], [2.961, 9.424, 15.775], [3.052, 6.465, 13.773], [7.183, 10.03, 15.503], [8.759, 0.928, 13.779], [8.821, 6.548, 18.952], [0.049, 9.265, 16.974], [0.112, 2.195, 19.345], [8.903, 8.827, 12.764], [6.94, 5.336, 19.151], [6.436, 8.023, 12.608], [4.533, 8.384, 13.992], [3.65, 10.456, 19.378], [1.565, 10.452, 17.906], [9.481, 6.861, 13.598], [9.142, 3.603, 16.035], [1.892, 7.734, 21.35], [5.334, 0.325, 17.583], [9.062, 10.209, 20.8], [6.734, 1.095, 14.295]]}, "structure_after_r2SCAN": {"cell_angstrom": [10.5, 10.5, 30.0], "elements": "O O O O O Si O Si O O O O Si O Si O Si O Si O O O O Si O Si Si Si O Si O O O Si O Si Si O Si Si O O Si O O Si O Si O O O O O O O Si Si O O O O Si O O O O O O Si O O Si O Hf O O O O Hf Hf O O Hf O O Hf O O Hf O Hf O O O O O Hf O Hf O O O O O O O Hf O O O Hf Hf Hf O O Hf O Hf Hf O O O Hf Hf Hf O O O O O O Hf Hf Hf O O Hf O O O O O O Hf O Tc O O O O O O O Ce O O Ce Ce O O O Ce O O O Ce Tc O O O Ce", "tags": "000101110101011001100000000101101110000000101101110011000101111110111101122221211211221121212222121122221221211221121212221111222112111211111212111111111111111111111111111", "positions_angstrom": [[1.98, 3.914, 7.793], [7.871, 2.614, 7.91], [5.545, 5.747, 6.415], [5.37, 8.207, 10.348], [4.013, 0.08, 5.834], [1.802, 0.583, 12.236], [3.84, 6.317, 9.364], [2.891, 3.322, 13.022], [9.98, 6.447, 5.033], [8.508, 4.151, 10.124], [4.756, 4.007, 8.182], [5.735, 1.702, 10.419], [0.583, 4.335, 8.522], [7.079, 9.91, 9.548], [3.743, 7.468, 10.557], [0.914, 9.46, 8.772], [7.845, 2.907, 6.296], [1.876, 2.057, 12.946], [2.291, 10.158, 9.345], [8.814, 4.104, 5.774], [8.344, 1.584, 5.46], [6.611, 7.559, 8.092], [1.002, 4.284, 5.379], [5.262, 9.753, 6.451], [1.362, 9.98, 6.258], [8.335, 0.04, 5.982], [10.143, 5.045, 5.873], [9.608, 10.107, 13.348], [5.351, 8.254, 5.827], [5.238, 2.956, 11.321], [4.497, 6.806, 11.973], [2.798, 0.661, 8.086], [0.954, 5.128, 9.831], [7.006, 0.659, 10.596], [7.602, 2.947, 15.746], [9.176, 7.733, 5.671], [5.084, 4.227, 6.613], [10.095, 8.07, 6.968], [2.203, 3.553, 6.205], [0.196, 9.522, 7.323], [6.27, 3.27, 6.045], [4.989, 9.603, 8.038], [3.751, 9.751, 14.302], [9.394, 0.018, 7.238], [8.357, 1.535, 10.264], [4.754, 4.994, 9.438], [2.123, 1.965, 5.9], [1.305, 5.624, 11.283], [6.732, 10.554, 12.093], [6.572, 3.754, 11.852], [6.756, 10.362, 6.322], [8.835, 9.25, 5.054], [2.195, 4.516, 12.097], [2.76, 10.049, 13.046], [10.26, 2.956, 8.695], [2.582, 0.539, 6.487], [6.294, 7.138, 6.544], [3.095, 8.873, 9.931], [7.734, 7.048, 5.863], [5.447, 8.361, 17.094], [7.724, 6.209, 11.824], [7.335, 4.927, 10.939], [10.452, 5.919, 12.08], [3.197, 4.248, 14.296], [2.138, 0.646, 10.645], [10.331, 5.324, 7.476], [6.273, 5.39, 9.806], [4.247, 3.959, 10.564], [8.739, 2.777, 9.27], [4.336, 2.594, 12.612], [3.7, 4.014, 5.796], [6.028, 8.8, 8.994], [7.436, 7.23, 14.183], [1.864, 7.574, 23.357], [5.362, 0.891, 24.885], [0.114, 1.205, 23.059], [5.361, 3.698, 24.823], [5.331, 7.81, 21.216], [8.865, 2.324, 23.352], [8.763, 1.36, 19.421], [7.118, 2.616, 19.194], [1.862, 0.892, 24.88], [3.515, 9.156, 20.787], [8.632, 8.087, 17.09], [5.365, 8.952, 24.831], [5.365, 7.576, 23.362], [5.408, 2.618, 21.172], [1.224, 6.907, 14.363], [3.615, 10.24, 24.456], [9.462, 4.698, 14.589], [0.116, 10.242, 24.455], [6.993, 8.044, 19.212], [3.613, 1.206, 23.065], [8.864, 6.139, 24.882], [5.359, 6.138, 24.885], [7.118, 8.984, 22.88], [3.527, 3.975, 20.708], [0.114, 6.458, 23.063], [1.966, 1.341, 19.368], [3.775, 8.089, 19.075], [1.862, 6.138, 24.878], [3.613, 6.459, 23.062], [1.86, 3.699, 24.818], [7.113, 6.459, 23.07], [5.406, 10.339, 21.009], [3.607, 3.728, 22.868], [0.111, 4.988, 24.447], [5.243, 5.146, 20.857], [0.113, 8.979, 22.877], [9.092, 4.997, 20.376], [0.165, 3.777, 20.774], [3.61, 4.988, 24.449], [5.362, 2.324, 23.356], [8.792, 2.588, 21.205], [10.174, 9.37, 14.711], [7.115, 10.242, 24.461], [3.623, 2.597, 19.226], [1.862, 2.323, 23.349], [5.381, 1.275, 19.536], [1.867, 8.95, 24.826], [8.862, 3.7, 24.821], [0.109, 3.73, 22.864], [7.051, 9.5, 17.305], [5.356, 6.72, 19.512], [0.166, 8.938, 20.802], [4.754, 0.499, 14.495], [7.112, 3.733, 22.87], [7.114, 1.209, 23.071], [8.865, 8.951, 24.834], [10.324, 2.491, 16.044], [1.92, 2.492, 21.234], [7.112, 4.989, 24.454], [7.107, 4.03, 20.631], [3.91, 9.547, 17.478], [8.843, 7.815, 21.185], [8.868, 0.892, 24.882], [7.204, 9.257, 20.814], [1.751, 4.885, 20.403], [9.202, 4.672, 17.369], [7.109, 10.586, 19.215], [1.237, 6.398, 17.699], [3.622, 8.982, 22.875], [3.825, 5.359, 18.78], [8.865, 7.578, 23.362], [10.438, 8.258, 18.952], [2.645, 5.487, 17.424], [0.308, 0.022, 12.361], [1.623, 10.35, 20.674], [3.515, 6.239, 16.164], [2.178, 3.934, 17.013], [2.221, 6.974, 11.328], [9.128, 0.297, 17.688], [2.953, 9.458, 15.702], [3.057, 6.433, 13.714], [7.227, 10.161, 15.475], [8.778, 0.954, 13.68], [8.836, 6.684, 18.843], [0.034, 9.435, 16.868], [0.121, 2.328, 19.267], [8.811, 8.863, 12.627], [6.947, 5.484, 19.082], [6.446, 8.021, 12.569], [4.571, 8.393, 13.94], [3.658, 10.611, 19.328], [1.635, 10.57, 17.797], [9.508, 6.95, 13.619], [9.153, 3.686, 15.942], [1.896, 7.89, 21.273], [5.337, 0.441, 17.52], [9.076, 10.354, 20.727], [6.729, 1.166, 14.178]]}, "run_times": ["melt and quench of 2 cells with the learned potential PET-MAD, 64 runs (171 atoms): 2,659 to 7,281 s each on 4 vCPUs (AMD EPYC, Intel Xeon).", "r²SCAN relaxation, 127 runs (171 atoms): 703 to 15,956 s each on 16 vCPUs (AMD EPYC, Intel Xeon).", "HSE06 single point, 4 runs (171 atoms): 905 to 3,491 s each on 16 vCPUs (AMD EPYC, Intel Xeon).", "r²SCAN relaxation, with no result as it passed its time limit: 21,604 s on 16 vCPUs (AMD EPYC)."]}